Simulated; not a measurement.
{"what": "The least recoil energy that knocks In off a surface, as in sputtering and in the ion step of plasma atomic layer etching", "surface": "bare bixbyite In₂O₃(111)", "kick": "It's given to the In atom, along the outward normal.", "series": "Other records change the material, its ending, the modifier, its coverage, the kicked atoms or the angle.", "method": "Born–Oppenheimer molecular dynamics in plane-wave PAW DFT, with r²SCAN in VASP, a cutoff of 400 eV and no dipole correction. It has Γ alone, Gaussian smearing of 0.08 eV, whose free energy it follows, and the PAW files In_d and O.", "search": "The kicked atoms are given one common velocity, and the rest start still, at 0 K. Velocity Verlet moves them on VASP's forces, with no thermostat and a time step that keeps each move under about 0.1 Å. As bonds stretch, the electrons are solved again from spin-polarised starts, and a lower state is taken. A trial near the threshold then goes back to about where that state became the lower. The energy that it still gains is added to the outward motion of the kicked atoms and their ligands. A trial ends once the leading atom has turned back, or has come clear, with whatever it carries, by 2.5 Å more than the covalent radii's sum and at least 4 Å, or by 0.8 Å less once it's over the whole slab and pulled by under 0.2 eV/Å. One that does neither in 1.6 ps or 700 steps, or that nears the slab's next image, counts as not leaving. One that is clear counts as leaving if it has energy to spare. That is its kinetic energy along the normal, less the binding that remains and the numerical drift of the total energy, of which a hot molecule, or one with atoms that weren't kicked, is charged only its rise's share. The binding comes from the slab and the fragment calculated apart, each neutral and as it stands. Kicks are tried until one that takes it off and one that doesn't lie within 6%. That assumes that a stronger kick never does less, which can fail where the atom runs into others or can take them with it. Where that seemed likely, a weaker kick was tried too.", "limits": "This is one site and one direction, and counts only the first flight. What leaves is taken to be neutral, and the electrons stay in their lowest state that was found. Their total spin is free to change, which a real flight may be too quick for, and would then cost more. There are no vibrations, which would spread the threshold, and no spin–orbit coupling, which would lower it for a heavy open-shell atom. It isn't the ion energy at which sputtering begins, since an ion passes on only part of its energy, and that has to be turned outwards.", "check_against_measurements": "Three thresholds in r²SCAN were checked against electron-beam damage. A threshold's largest part is the energy to free an atom, which was checked by 24 elements' cohesive energies, without zero-point or spin–orbit terms. In r²SCAN those are a mean of 0.36 eV (6%) off, and the differences between elements 0.51 eV (25%), of which 94% have the right sign. The three thresholds meet the marks that were set beforehand, and those differences miss theirs, of 20%. Neither check has a surface of this sort, so it's unchecked.", "slab": "In₄₈O₇₂, over 178 Å². The slab was cut from the bulk crystal, with 3 trilayers, of which the lowest is held. Its back is bare and relaxed. Its lattice is r²SCAN+rVV10's, from our DFT code. Its free atoms were relaxed in r²SCAN in VASP, to a largest force of 0.04 eV/Å.", "threshold_in_r²SCAN": {"eV": 15.3, "between_eV": [15.06, 15.89], "found": "where the spare energy vanishes, by interpolation", "the_In_leaves_just_above_it_as": "In", "ratio_to_the_frozen_removal_energy": 1.28}, "doubts": ["Some of these results are doubtful; see the notes after them."], "the_kicked_atoms": {"about": "In r²SCAN, before the kick. Bonds are judged by distance, up to 1.25 times the covalent radii's sum, but none is counted between a compound's cations, and only one for an H on a non-metal. Bader's charges scatter by about 0.1 e between like atoms.", "kicked_mass_Da": 114.8, "depth_of_the_In_under_the_highest_atom_Å": 0.87, "bonds_to_the_rest_Å": {"In–O": [2.1, 2.13, 2.15, 2.15, 2.31]}, "Bader_charges_e": {"the_kicked_In": 1.88, "mean_of_the_atoms_that_hold_it": {"O": -1.25}}, "the_slab's_gap_on_these_k_points_eV": 1.41}, "frozen_removal_energy": {"about": "The energy to take the kicked atoms far away with every atom frozen, theirs and the slab's, as single points on the r²SCAN structure. The slab and the free atoms are each neutral, and each the lowest that a few starting spins led to. The other methods start from r²SCAN's electronic states, and only rVV10 has long-range dispersion. Nothing relaxes, so it's more than a desorption energy.", "eV": {"r²SCAN": 11.93, "r²SCAN+rVV10": 12.22, "PBEsol": 11.97, "RPBE": 10.14, "HSE06": 11.83}, "the_methods": "agree that it costs energy", "spread_eV": 2.08, "spread_%_of_r²SCAN's": 17.5, "moments_in_r²SCAN_μB": {"free In": 1, "the slab that is left": 3.0}}, "trials_in_r²SCAN": [{"kick_eV": 15.06, "outcome": "In comes clear, but would fall back", "after_fs": 196, "steps_calculated": 74, "highest_rise_Å": 5.7, "kinetic_energy_along_the_normal_eV": 2.05, "binding_that_remains_eV": 2.12, "spare_eV": -0.26, "gained_by_changes_of_spin_state_eV": 0.01, "drift_of_the_total_energy_%_of_the_kick": 1.3}, {"kick_eV": 15.89, "outcome": "In leaves", "after_fs": 184, "steps_calculated": 71, "highest_rise_Å": 5.85, "kinetic_energy_along_the_normal_eV": 2.92, "binding_that_remains_eV": 2.04, "spare_eV": 0.69, "gained_by_changes_of_spin_state_eV": 0.02, "drift_of_the_total_energy_%_of_the_kick": 1.2}, {"kick_eV": 17.0, "outcome": "In leaves", "after_fs": 168, "steps_calculated": 68, "highest_rise_Å": 5.93, "kinetic_energy_along_the_normal_eV": 4.1, "binding_that_remains_eV": 1.92, "spare_eV": 2.0, "gained_by_changes_of_spin_state_eV": 0.03, "drift_of_the_total_energy_%_of_the_kick": 1.1}], "the_slowest_flight_that_left": {"about": "In r²SCAN, after the kick of 15.89 eV. The rise, the kinetic energy and the pull are along the normal, for the centre of mass of the kicked atoms with any ligands that hung on them, less any that have broken away. Their moment is that within the PAW spheres, which hold only part of it.", "columns": ["fs", "rise_Å", "kinetic_energy_eV", "the_cell's_potential_energy_eV", "pull_back_eV_per_Å", "moment_μB"], "rows": [[10.04, 0.51, 14.96, 0.92, 2.87, 0.0], [21.08, 1.05, 13.14, 2.53, 3.94, 0.0], [33.02, 1.59, 10.79, 4.28, 4.72, 0.0], [44.04, 2.03, 8.71, 5.94, 4.42, 0.17], [58.98, 2.56, 6.67, 8.07, 2.95, 0.17], [72.82, 3.01, 5.79, 8.91, 1.58, 0.0], [90.52, 3.54, 4.94, 9.23, 1.57, 0.0], [108.52, 4.04, 4.26, 9.94, 1.16, 0.0], [126.52, 4.51, 3.79, 10.53, 0.88, 0.0], [147.52, 5.02, 3.4, 11.06, 0.68, 0.0], [168.52, 5.51, 3.09, 11.3, 0.54, 0.0]], "hardest_pull_eV_per_Å": 4.98, "at_a_rise_of_Å": 1.85, "as_In_comes_clear": {"angle_from_the_normal_deg": 6, "kinetic_energy_of_its_sideways_motion_eV": 0.03, "kinetic_energy_of_the_slab_eV": 1.9, "largest_move_of_an_atom_of_the_slab_Å": 2.66}}, "least_energy_of_a_particle_that_could_give_the_kick": {"about": "By the kinematics of one elastic head-on collision, from the r²SCAN threshold. They hold only for one direct hit from behind the atom, as by an electron that has crossed a thin foil, and aren't thresholds for a plasma's ions.", "an_ion_eV": {"He": 117.0, "Ne": 30.1, "Ar": 20.0, "Kr": 15.7, "Xe": 15.4}, "an_electron_keV": 528.0}, "tests_of_the_method": {"The frozen removal energy in r²SCAN on a shifted 2×2 mesh": {"eV": 11.95, "difference_eV": 0.02, "difference_%": 0.2}}, "structure": {"about": "In Å, with atoms counted from 0.", "cell": [[14.324, 0.0, 0.0], [-7.162, 12.405, 0.0], [0.0, 0.0, 21.9]], "symbols": ["O", "O", "O", "O", "O", "O", "O", "O", "O", "O", "O", "O", "In", "In", "In", "In", "In", "In", "In", "In", "In", "In", "In", "In", "In", "In", "In", "In", "O", "O", "O", "O", "O", "O", "O", "O", "O", "O", "O", "O", "O", "O", "O", "O", "O", "O", "O", "O", "O", "O", "O", "O", "In", "In", "In", "In", "In", "In", "In", "In", "In", "In", "In", "In", "In", "In", "In", "In", "O", "O", "O", "O", "O", "O", "O", "O", "O", "O", "O", "O", "O", "O", "O", "O", "O", "O", "O", "O", "O", "O", "O", "O", "In", "In", "In", "In", "In", "In", "In", "In", "In", "In", "In", "In", "In", "In", "In", "In", "O", "O", "O", "O", "O", "O", "O", "O", "O", "O", "O", "O"], "positions": [[1.769, 9.211, 2.0], [-0.072, 6.263, 2.0], [-1.705, 9.331, 2.0], [3.417, 6.01, 2.369], [-3.668, 6.436, 2.37], [0.243, 12.359, 2.369], [1.933, 3.287, 2.508], [9.039, 9.083, 2.508], [10.505, 0.03, 2.508], [7.343, 6.12, 2.468], [8.788, 2.981, 2.468], [5.347, 3.3, 2.468], [3.259, 8.071, 2.965], [6.966, 1.944, 2.857], [-1.804, 5.543, 2.966], [5.36, 5.396, 2.857], [9.152, 5.06, 2.857], [-1.462, 11.191, 2.966], [7.268, 8.181, 3.105], [-0.003, 8.268, 2.784], [3.6, 2.203, 3.105], [10.611, 2.016, 3.104], [-3.327, 8.433, 3.094], [0.326, 2.225, 3.333], [1.802, 11.065, 3.093], [-5.4, 11.005, 3.333], [5.066, 11.575, 3.333], [1.517, 5.307, 3.093], [6.798, 10.41, 3.373], [12.776, 1.308, 3.37], [1.904, 0.682, 3.372], [5.116, 0.781, 3.595], [5.277, 7.579, 3.595], [11.084, 4.04, 3.595], [-3.326, 10.585, 3.854], [3.665, 9.989, 3.854], [-0.346, 4.232, 3.854], [-1.633, 7.364, 4.07], [0.03, 10.132, 4.069], [1.596, 7.308, 4.069], [8.806, 5.155, 4.974], [7.219, 2.193, 4.974], [5.448, 5.048, 4.974], [10.514, 1.82, 5.247], [3.475, 2.382, 5.247], [7.485, 8.197, 5.248], [1.976, 11.641, 5.391], [1.927, 4.866, 5.392], [-3.916, 8.295, 5.39], [0.304, 1.986, 5.48], [-5.601, 11.14, 5.48], [5.278, 11.677, 5.481], [10.524, 3.994, 5.772], [6.851, 10.215, 5.864], [5.353, 1.286, 5.773], [12.578, 1.355, 5.865], [2.041, 0.827, 5.864], [5.597, 7.117, 5.773], [-0.011, 4.135, 5.996], [7.155, 4.131, 5.997], [3.575, 10.33, 5.996], [-3.587, 10.336, 5.997], [3.785, 4.271, 6.233], [0.298, 10.454, 6.13], [8.965, 6.983, 6.232], [1.738, 6.913, 6.128], [-2.049, 7.437, 6.13], [8.724, 1.143, 6.231], [-0.311, 6.288, 6.523], [-1.568, 9.527, 6.522], [1.865, 8.992, 6.523], [5.175, 9.021, 6.604], [-1.941, 3.404, 6.605], [-3.248, 12.374, 6.602], [3.797, 6.446, 6.753], [10.844, 5.887, 6.753], [6.835, 0.065, 6.755], [5.51, 3.111, 7.029], [7.099, 6.068, 7.029], [8.863, 3.218, 7.028], [1.632, 0.904, 7.922], [7.125, 10.536, 7.922], [12.722, 0.96, 7.923], [-3.842, 10.097, 8.128], [3.502, 10.678, 8.128], [0.333, 4.03, 8.127], [9.202, 7.487, 8.407], [9.043, 0.688, 8.405], [3.233, 4.227, 8.408], [0.357, 10.262, 8.647], [1.545, 6.961, 8.647], [-1.907, 7.584, 8.645], [-3.835, 12.243, 8.91], [-0.326, 6.044, 8.67], [5.356, 9.602, 8.911], [-1.767, 9.663, 8.67], [2.087, 9.1, 8.67], [-1.526, 2.961, 8.91], [7.052, 0.079, 8.897], [14.322, 0.0, 9.228], [10.727, 6.068, 8.897], [3.704, 6.256, 8.896], [11.059, 0.19, 9.036], [7.353, 6.321, 9.144], [1.795, 2.73, 9.036], [8.958, 2.874, 9.143], [5.17, 3.207, 9.144], [8.624, 9.483, 9.036], [6.976, 2.142, 9.546], [5.528, 5.29, 9.546], [8.978, 4.97, 9.545], [-1.932, 4.981, 9.51], [-1.884, 11.585, 9.51], [3.812, 8.242, 9.51], [10.9, 2.254, 9.641], [3.662, 1.835, 9.642], [6.918, 8.313, 9.642], [5.387, 11.458, 10.011], [0.066, 2.008, 10.01], [-5.457, 11.343, 10.009]], "held_atoms": [0, 1, 2, 3, 4, 5, 6, 7, 8, 9, 10, 11, 12, 13, 14, 15, 16, 17, 18, 19, 20, 21, 22, 23, 24, 25, 26, 27, 28, 29, 30, 31, 32, 33, 34, 35, 36, 37, 38, 39], "kicked_atoms": [103], "direction_of_the_kick": [0, 0, 1], "moves_of_over_0.2_Å_by_the_end_of_the_trial_at_15.89_eV": {"In 64": [-0.09, -0.01, 0.2], "O 81": [0.09, -0.33, 0.27], "O 86": [0.0, -0.04, 0.27], "In 94": [-0.15, 0.16, -0.15], "In 100": [0.16, 0.18, 0.14], "In 101": [-0.02, -0.1, 0.2], "In 103": [-0.31, -0.15, 5.85], "In 106": [-0.1, -0.01, 0.24], "In 107": [0.25, -0.06, 0.47], "O 109": [-0.58, -0.21, 0.65], "O 110": [0.73, -0.38, 0.58], "O 116": [1.89, 0.3, 1.85]}}, "notes_on_the_results": {"doubts": ["At 15.89 eV, In came clear with no moment, though it has an odd number of electrons when neutral. So it's probably an ion there, and the binding that remains, 2.04 eV (13% of the kick), includes the cost of making it neutral. As an ion, it may leave after a weaker kick."]}, "run_times": ["r²SCAN relaxation in VASP (120 atoms): 1,227 s on 32 vCPUs (AMD EPYC).", "single point in VASP (r²SCAN), 7 runs (119 to 120 atoms): 359 to 4,956 s each on 32 vCPUs (AMD EPYC, Intel Xeon).", "single points of a free atom or molecule in VASP, in several spin states (r²SCAN) (1 atoms): 41 s on 16 vCPUs (Intel Xeon).", "a leg of a r²SCAN trajectory in VASP, 14 runs (120 atoms): 3,297 to 9,089 s each on 32 vCPUs (AMD EPYC, Intel Xeon).", "single points in VASP (r²SCAN, r²SCAN+rVV10, PBEsol, RPBE), 2 runs (119 to 120 atoms): 405 to 1,643 s each on 32 vCPUs (AMD EPYC, Intel Xeon).", "single points of a free atom or molecule in VASP, in several spin states (r²SCAN, r²SCAN+rVV10, PBEsol, RPBE) (1 atoms): 55 s on 16 vCPUs (AMD EPYC).", "r²SCAN single point in VASP, with Bader's charges by critic2 (120 atoms): 187 s on 32 vCPUs (AMD EPYC).", "single points in VASP (r²SCAN, HSE06), 2 runs (119 to 120 atoms): 1,295 to 4,621 s each on 32 vCPUs (AMD EPYC, Intel Xeon).", "single points of a free atom or molecule in VASP, in several spin states (r²SCAN, HSE06) (1 atoms): 49 s on 16 vCPUs (Intel Xeon)."]}